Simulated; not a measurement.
{"what": "the O 1s and Si 2p XPS lines at a defect", "defect": "interstitial H", "place": "2.3 Å from the electrode's outer plane at interface 2", "stack": "amorphous HfO₂ and amorphous SiO₂ between TiN(001) electrodes with 1.7 more O per nm²", "series": ["XPS lines: Interstitial H, in a stack of amorphous HfO₂ and amorphous SiO₂ between TiN(001) electrodes with 1.7 more O per nm², by its depth", "XPS lines: Interstitials at interface 2, in a stack of amorphous HfO₂ and amorphous SiO₂ between TiN(001) electrodes with 1.7 more O per nm², by the element"], "model": "The clean cell has 311 atoms and an area of 116 Å², with sides of 10.8 and 10.8 Å. It repeats the electrode and the oxide with no vacuum, so it's a shorted capacitor with two interfaces, whose outer planes of metal are 23.0 Å apart. The amorphous HfO₂ lies at interface 1 and reaches 12.2 Å from it, and the amorphous SiO₂ at interface 2. The electrode is 5 atomic planes of rock-salt TiN(001). It has r²SCAN's lattice. The oxide has 2 O atoms beyond its formula for each interface. So thin a glass lies partly in layers along the electrodes. The clean stack has fields of its own, which a charged defect feels: its bands fall towards the boundary between the oxides from both sides, by about 1.2 eV through the SiO₂. The learned potential PET-MAD melted the oxide and cooled it over 19 ps to its bulk's density, with springs that kept the electrode whole, the silica fully bonded and the layers from mixing. r²SCAN took the lowest of 3 such stacks, tried 56 local disturbances on it (none of the last round lowered it by over 0.06 eV), and relaxed its atoms and period. It is one model, and a real interface has many structures. A barrier comes from a straight line through the oxide's inner potentials, extended towards the metal, though in a glass they can bend. ", "method": "XPS binding energies by ΔSCF in VASP 6.6.1, with plane waves to 420 eV and PAW potentials, in the meta-GGA r²SCAN, the meta-GGA LAK and the GGA PBEsol, each self-consistent. A binding energy is the total energy with one core electron taken from one atom, less the ground state's, with the atoms held. The valence electrons relax about the hole. The hole is spherical and has no spin, and the other core electrons are frozen, so there are no multiplets, spin–orbit splittings, satellites or widths. The structures were relaxed beforehand in our DFT code's r²SCAN. The runs have the one k-point (¼, ¼, 0), 0.2 eV of Gaussian smearing and no spin. The electron goes to the Fermi level, so the cell stays neutral. The hole's periodic images are removed by this study's own model of a Gaussian charge between grounded plates, with the oxide's calculated optical permittivity. The metal's electrons screen the hole, partly on its own atom, whose gain is counted in the bands within about 1 eV of the Fermi level. Holes are made only in the metal and within about 5.5 Å of it, since in so small a cell a further one and its images can pull the oxide's conduction band down to the Fermi level. The defect has the lowest form that a search found near its site, from starts that were built by rule or proposed by learned potentials. It's named as it was built, and its bonds show what it became. Only a few of the added and near atoms have a hole. Most near ones were picked for a bond to an added atom or for the largest change of their potential in our DFT code, so they aren't typical. The Fermi level sets its charge. Its own images are removed by that model too, with the static permittivity and a charge that is fitted to the far atoms' levels. The PAW files are H, Hf_sv_GW, N, O, Si_GW and Ti_sv. Where mixing didn't settle, a run went on by direct minimisation, and any error from FEXCP is that first try's.", "known_errors": "Against measurements, this study's HSE06 values (r²SCAN's at metals) were off on average by 0.32 eV (28.4%) in 55 shifts of atoms at interfaces or defects (with the right sign in 50 of the 51 of 0.3 eV or more), 0.33 eV (12.1%) in 16 shifts between layers (with the right sign in 16 of the 16 of 0.3 eV or more) and 0.42 eV (42% of a typical shift of 1 eV) in 38 lines counted from another element's or from a metal's Fermi level. Our marks are 25% with nine right signs in ten for each of the first two groups, and 0.5 eV for the third. By those, the first misses. Without GeO₂'s values, whose miss led us to change Ge's PAW file, the first group was 0.29 eV (26.6%) off, and the first misses. 49 more measured values have no calculated one. A measured peak's assignment to a bonding is itself often inferred, and some were measured on another shell, as Ga's and Ge's 3d. Of the shifts in the first two groups, O's 12 were 0.50 eV (32.1%) off; Si's 36 were 0.20 eV (10.8%) off. As a test of the frozen core, HSE06's shifts between gas molecules were set against all-electron ΔSCF in PySCF: O 1s was, on average over 15 shifts, 0.02 eV (1%) off; Si 2p was, on average over 5 shifts, 0.26 eV (12%) too large. The oxide's binding energies include this model's interface dipole, and are probably too high: against 18 measurements, such stacks' barriers for electrons in our DFT code's HSE06 were 0.8 eV off on average (25%) with oxidised interfaces and 1.3 eV (42%) with stoichiometric ones, mostly too low. In r²SCAN, in two stacks on Ru, a 4 × 4 mesh of k-points lowered the metal's line by 0.12 to 0.13 eV, which can be most of a metal atom's shift, and six of the oxide's by up to 0.06 eV (6% of a shift of 1 eV). In four stacks, twice the area moved eight of the oxide's lines by −0.07 to +0.12 eV. It raised most those whose hole draws part of an electron into the oxide, as happens where the barrier is low. ", "notes": ["The clean stack has fields of its own, which a charged defect feels: its bands fall towards the boundary between the oxides from both sides, by about 1.2 eV through the SiO₂. "], "conventions": "A shift is positive where the binding energy is higher, and counts from a layer's mean line in the clean stack: O 1s from that of the amorphous HfO₂ and Si 2p from that of the amorphous SiO₂. A mean line is that of the layer's regular inner atoms, with their mean initial state and the mean screening of up to three of them. In the oxide they are those 3 to 5.5 Å from the metal, which screens them more than it would a thick film, and so unevenly that this zero is uncertain by a few tenths of an eV. A shift's initial-state part is that of the core's Kohn–Sham level in the ground state, and its final-state part is the rest, which comes from how the hole is screened. Each binding energy is calculated as a difference from the same line in a gas, and put on an absolute scale by the measured O 1s at 539.9 eV in H₂O (as given in Huang, J. Chem. Theory Comput., 20, 7990, 2024) and Si 2p at 107.3 eV in SiH₄ (as given in Ozaki, arXiv:1607.05544, 2016). A shift uses no measured value. Bader charges are our DFT code's, in r²SCAN, without the hole. Atoms keep their numbers in the clean stack. A depth counts from the plane that divides two layers, which an interface's own atoms can lie on either side of. Added atoms follow the last. A change is an atom's binding energy with the defect, less its own in the clean stack. Places in Å count from the defect's centre, with z across the layers.", "mean_lines_of_the_clean_stack": [{"line": "O 1s", "layer": "amorphous HfO₂", "inner_atoms": 14, "of_which_a_hole_counts_in_the_mean": 3, "shift_eV": "the zero", "O 1s binding energy from the Fermi level, eV": {"r²SCAN": 531.36, "LAK": 531.4, "PBEsol": 531.33}, "standard_deviation_of_their_initial_state_shifts_in_PBEsol_eV": 0.29, "part of the line that is screening by the other layers, in the continuum model, eV": -0.28}, {"line": "Si 2p", "layer": "amorphous SiO₂", "inner_atoms": 7, "of_which_a_hole_counts_in_the_mean": 3, "shift_eV": "the zero", "Si 2p binding energy from the Fermi level, eV": {"r²SCAN": 103.44, "LAK": 103.65, "PBEsol": 103.13}, "standard_deviation_of_their_initial_state_shifts_in_PBEsol_eV": 0.3, "part of the line that is screening by the other layers, in the continuum model, eV": -0.77}, {"line": "O 1s", "layer": "amorphous SiO₂", "inner_atoms": 12, "of_which_a_hole_counts_in_the_mean": 3, "shift_eV": {"r²SCAN": 1.3, "LAK": 1.36, "PBEsol": 1.25}, "O 1s binding energy from the Fermi level, eV": {"r²SCAN": 532.67, "LAK": 532.76, "PBEsol": 532.59}, "standard_deviation_of_their_initial_state_shifts_in_PBEsol_eV": 0.3, "part of the line that is screening by the other layers, in the continuum model, eV": -0.7}], "the_same_atoms_in_the_clean_stack": [{"atom": "O307", "place": "2.0 Å into the amorphous SiO₂ from the electrode's outer plane at interface 2", "bonds_angstrom": {"Si253": 1.611, "Ti6": 1.835}, "bond_angles_degrees": [156], "bader_charge": -1.43, "O 1s shift, eV": {"r²SCAN": -0.75, "LAK": -0.72, "PBEsol": -0.7}, "parts_of_PBEsol's_shift_eV": {"initial_state": -0.75, "final_state": 0.05}, "O 1s binding energy from the Fermi level, eV": {"r²SCAN": 530.62, "LAK": 530.68, "PBEsol": 530.63}, "its_gain_of_electrons_with_the_hole_in_r²SCAN": 0.0}, {"atom": "Si253", "place": "3.4 Å into the amorphous SiO₂ from the electrode's outer plane at interface 2", "bonds_angstrom": {"O307": 1.611, "O238": 1.638, "O250": 1.642, "O268": 1.658}, "bader_charge": 3.35, "Si 2p shift, eV": {"r²SCAN": -0.17, "LAK": -0.18, "PBEsol": -0.16}, "parts_of_PBEsol's_shift_eV": {"initial_state": -0.02, "final_state": -0.14}, "Si 2p binding energy from the Fermi level, eV": {"r²SCAN": 103.27, "LAK": 103.47, "PBEsol": 102.98}, "its_gain_of_electrons_with_the_hole_in_r²SCAN": 0.0}], "with_the_defect": [{"place": "2.3 Å into the amorphous SiO₂ from the electrode's outer plane at interface 2", "new_bonds_angstrom": {"O307–H312": 0.99}, "atoms_with_a_hole": [{"atom": "O307", "which": "bonded to the added H", "place": "2.1 Å into the amorphous SiO₂ from the electrode's outer plane at interface 2", "bonds_angstrom": {"H312": 0.989, "Si253": 1.669, "Ti6": 2.186}, "bond_angles_degrees": [100, 114, 144], "bader_charge": -1.48, "O 1s shift, eV": {"r²SCAN": 1.88, "LAK": 2.01, "PBEsol": 1.75}, "parts_of_PBEsol's_shift_eV": {"initial_state": 0.59, "final_state": 1.16}, "O 1s binding energy from the Fermi level, eV": {"r²SCAN": 533.24, "LAK": 533.42, "PBEsol": 533.09}, "its_gain_of_electrons_with_the_hole_in_r²SCAN": 0.0, "change_eV": {"r²SCAN": 2.62, "LAK": 2.74, "PBEsol": 2.45}, "parts_of_PBEsol's_change_eV": {"initial_state": 1.34, "final_state": 1.11}}, {"atom": "Si253", "which": "2.3 Å from the defect's centre", "place": "3.5 Å into the amorphous SiO₂ from the electrode's outer plane at interface 2", "bonds_angstrom": {"O250": 1.627, "O238": 1.629, "O268": 1.642, "O307": 1.669}, "bader_charge": 3.35, "Si 2p shift, eV": {"r²SCAN": 0.73, "LAK": 0.75, "PBEsol": 0.68}, "parts_of_PBEsol's_shift_eV": {"initial_state": 0.61, "final_state": 0.07}, "Si 2p binding energy from the Fermi level, eV": {"r²SCAN": 104.17, "LAK": 104.4, "PBEsol": 103.82}, "its_gain_of_electrons_with_the_hole_in_r²SCAN": 0.01, "change_eV": {"r²SCAN": 0.9, "LAK": 0.93, "PBEsol": 0.84}, "parts_of_PBEsol's_change_eV": {"initial_state": 0.63, "final_state": 0.21}}], "near_atoms_angstrom": {"H312": [0.0, 0.0, 0.0], "O307": [-0.5, -0.84, 0.16], "O310": [1.25, 1.35, 0.24], "Si253": [-1.34, -1.39, -1.17], "O238": [-1.39, -0.07, -2.12], "Ti6": [-0.31, -0.98, 2.33], "N16": [-0.72, 1.16, 2.33], "O286": [0.97, 1.05, -2.31], "Si261": [1.61, 2.02, -1.16], "N1": [1.8, -0.55, 2.3], "Ti19": [1.37, 1.54, 2.16], "O303": [-3.0, 0.76, 0.35], "O268": [-0.55, -2.77, -1.58], "Si289": [-2.1, 1.32, -2.58], "O250": [-2.91, -1.8, -1.07], "N4": [-2.37, -1.38, 2.34], "O279": [-1.2, 3.41, 0.24]}, "PBEsol's initial-state changes of the near atoms' lines, with no hole, eV": {"O307 1s": 1.34, "O310 1s": 0.12, "Si253 2p": 0.63, "O238 1s": 0.3, "Ti6 2p": -0.39, "N16 1s": 0.03, "O286 1s": 0.09, "Si261 2p": 0.08, "N1 1s": 0.06, "Ti19 2p": -0.02, "O303 1s": 0.05, "O268 1s": 0.3, "Si289 2p": 0.15, "O250 1s": 0.32, "N4 1s": 0.1, "O279 1s": -0.02}}], "agreement_of_the_functionals_on_the_changes": {"margin": 0.1, "all methods": {"on_each_atom's_sign": {"agree": 2, "disagree": 0}, "on_each_pair's_order": {"agree": 1, "disagree": 0}}, "LAK against r²SCAN": {"on_each_atom's_sign": {"agree": 2, "disagree": 0}, "on_each_pair's_order": {"agree": 1, "disagree": 0}, "mean_difference": 0.075, "mean_absolute_difference_as_percent_of_the_mean_size": 4.3, "mean_absolute_difference_in_changes_between_atoms_as_percent_of_their_mean_size": 5.2}, "PBEsol against r²SCAN": {"on_each_atom's_sign": {"agree": 2, "disagree": 0}, "on_each_pair's_order": {"agree": 1, "disagree": 0}, "mean_difference": -0.115, "mean_absolute_difference_as_percent_of_the_mean_size": 6.5, "mean_absolute_difference_in_changes_between_atoms_as_percent_of_their_mean_size": 6.4}}, "median minutes for one hole on 32 CPUs, with each functional starting from the last one's orbitals": {"PBEsol": 19.9, "r²SCAN": 10.1, "LAK": 12.6}, "run_times": ["single points of the ground state in VASP, in PBEsol, then r²SCAN, then LAK, 2 runs (311 to 312 atoms): 2,135 to 4,210 s each on 32 vCPUs (AMD EPYC).", "single points with a core hole in VASP, in PBEsol, then r²SCAN, then LAK, 13 runs (311 to 312 atoms): 1,514 to 6,533 s each on 32 vCPUs (AMD EPYC, Intel Xeon)."]}